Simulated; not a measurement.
{"formula": "CsNaZn2Br6", "space_group": "C2/c", "property": "Bader charges", "method": {"name": "r²SCAN+rVV10, with Bader's analysis of the density", "program": "our DFT code", "known_error": "In our tests on over 100 crystals, our DFT code's and VASP's mean charges of an element differed by 0.01 e in the median, and by about 0.3 e at most, in perchlorates, where our DFT code's match a calculation with all the electrons."}, "notes": ["A Bader charge is not an oxidation state: in a salt it's usually smaller, and in an alloy it also counts how the atoms share the space.", "Our own script averages the atoms' charges, and gives any maximum of the density on a bond between two like atoms of a non-metal or metalloid to those atoms.", "The remaining notes are on the crystal's structure and ground state.", "The gap of a halide in r²SCAN+rVV10 is typically 25 to 35% too narrow, by our tests."], "values": {"mean_charges_e": {"Cs": 0.88, "Na": 0.87, "Zn": 1.02, "Br": -0.63}, "mean_basin_volumes_Å3": {"Cs": 40.4, "Na": 9.6, "Zn": 14.1, "Br": 41.1}}, "structure": {"cell": {"a": 14.099, "b": 15.663, "c": 6.7, "beta": 99.6}, "sites": [["Cs", "4e", 0, 0.1292, 0.25], ["Na", "4e", 0, 0.5877, 0.25], ["Zn", "8f", 0.2063, 0.4199, 0.159], ["Br", "8f", 0.12, 0.3015, 0.0102], ["Br", "8f", 0.1271, 0.0773, 0.7737], ["Br", "8f", 0.1363, 0.4491, 0.4753]], "relaxed_in": "r²SCAN+rVV10", "starting_structure": "a calculated one from the Alexandria database"}, "ground_state": {"method": "r²SCAN+rVV10", "program": "our DFT code", "energy_above_hull_meV_per_atom": 57, "magnetic_order": "none"}, "notes_on_the_results": {"notes": ["The basins leave out 11% of the cell, where the density is under 0.001 electrons per bohr³."]}, "run_times": {"this_property": ["Our DFT code, r²SCAN+rVV10 single point with Bader charges (20 atoms, 75 k-points): 36 s on 16 vCPUs (Intel Xeon)."]}}